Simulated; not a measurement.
{"capacitor": "A film of polar (Pca2₁) ZrO₂ (001), 10 cation planes thick, at the polar bulk's lattice, between W(110) electrodes", "model": "It's a periodic stack at 0 K, which starts as one domain with abrupt, coherent interfaces, though the search may move their outermost anions. One slab of the electrode joins the film's top to the next image's bottom, which shorts the capacitor. The cell's area is 80.0 Å², each plane has 6 of the film's cations, and the electrodes are strained onto it. Unless a change is named, the film starts stoichiometric, with each face ending in half of a plane of O, one for each outermost cation. Polarisation is counted from the cubic fluorite's, with every O kept between its two planes of cations.", "method": "Plane-wave PAW DFT in VASP 6.6.1 at 520 eV, with 2 irreducible k-points, Gaussian smearing of 0.15 eV and no spin. For each face the learned potential PET-MAD proposed structures, from a basin-hopping search of the registry and the outermost atoms' places, at one orientation of the electrode. Where it found several low ones, they were ranked by three DFT steps each, in a film of 6 cation planes whose middle was held as in the bulk. The whole stack's atoms and its third cell vector were then relaxed in r²SCAN+rVV10, with PET-MAD proposing the steps. Every other method is a single point on that structure. A barrier is the distance from the Fermi level to the film's band edge, extrapolated to its outermost cations along the straight line of the electrostatic potential at its middle's atoms, whose slope is the field. In a polar (001) fluorite that line is fitted with a tail from each face, which falls to 31% a plane, so its field is the one that the middle would have without the faces' distortions. r²SCAN+rVV10's edges are those of a crystal that repeats the film's middle, on a Γ-centred mesh and without spin–orbit coupling. Each other method's edges are those, moved by its difference from r²SCAN+rVV10 in the bulk. r²SCAN+rVV10, PBEsol, LDA and RPBE, whose gaps are too small, are each self-consistent in the whole stack, as is TASK, whose gap is wider. The values with HSE06's edges keep r²SCAN+rVV10's potential and Fermi level in the stack. The polarisation is the Berry phase of the crystal that repeats the middle, and the displacement field adds the electrons' response to the film's field, by PBEsol's optical permittivity. A layer's offset is null where it lacks a fifth or more of the bulk's anions. A contact is a pair within 1.2 times the sum of its covalent radii, and isn't a bond where anions lie between two metals.", "known_errors": "These ideal interfaces miss our marks against measured ones, which are rough, oxidised and full of defects. Our 52 barriers with HSE06's edges are a mean of 0.6 eV (28%) off, counting three that we couldn't calculate as wholly wrong, and their changes between electrodes 0.47 eV (94%), with 71% of signs right. In GaN the Fermi level always came out too near the valence band, by up to 1.2 eV. In our own tests, HSE06 in the whole stack differed from its edges alone by a mean of 0.15 eV, and by up to 0.7 (25%). An electrode twice as thick moved two stacks' barriers by up to 0.07 eV (3%), and Quantum ESPRESSO matched VASP's PBEsol barriers to a mean of 0.01 eV (under 1%). The barriers' changes on switching also miss our mark. Eight are a mean of 0.7 eV (130%) from measured ones, which is worse than guessing no change. SrRuO₃'s screening length on BaTiO₃ is 2.1 and 3.4 times two measured ones. An electrode twice as thick moved two stacks' changes by 0.05 eV (14 and 10%). Faces of nearly the same energy can have very different barriers, and the search can miss a lower one. Between HfO₂, Hf₀.₅Zr₀.₅O₂ and ZrO₂ on one electrode, beyond the usual shift between those films, 30% of the barriers differed by over 0.25 eV (14% of their mean), and the worst by 2.5 eV, which can reverse the change on switching. So such a difference may come from the face that was found, and not from the film or electrode.", "numerical_checks": "The relaxation took 6 DFT points, and left a largest force of 0.043 eV/Å. With the faces' tails fitted, r²SCAN+rVV10's voltage across the film, as the top's barrier less the bottom's, is 0.29 V, where a plain line gives 0.19. A single point with spin ended with no moment over 0.05 µB. A finer k-mesh moves PBEsol's barriers by up to 0.013 eV (0.3% of its gap), and the voltage across the film from 0.267 to 0.291 V (by 9%).", "the_film's_bulk": {"lattice": "stress-free", "atoms_in_its_cell": 12, "that_cell's_r²SCAN+rVV10_edges_A": [5.269, 5.059, 5.081], "angles_deg": [90.0, 90.0, 90.0], "gaps_eV": {"r²SCAN+rVV10": 4.39, "PBEsol": 3.83, "LDA": 3.79, "RPBE": 3.93, "TASK": 5.1, "HSE06": 5.53}, "the_polar_phase's_r²SCAN+rVV10_polarisation_across_the_film_uC_per_cm2": 54.3, "its_PBEsol_optical_permittivity": 5.43}, "the_electrodes": {"crystal": "bcc W", "face": "W(110)", "r²SCAN+rVV10_bulk_a_b_c_A": [3.153, 3.153, 3.153], "principal_strains_to_fit_the_film_percent": [2.6, 0.8], "atomic_planes": 5, "atoms_in_its_first_plane": {"W": 11}}, "on_switching": {"about": "The downward state is the upward one inverted. Each polarity has its own lowest interfaces, so these include any change in their bonding or registry, which a real electrode may not follow. The effective screening length is ε₀ times the barrier's change over the displacement field's, and is negative where that bonding outweighs the imperfect screening.", "either_electrode": {"electron_barrier_with_the_polarisation_pointing_away_less_towards_it_eV": {"r²SCAN+rVV10": -0.29, "PBEsol": -0.27, "LDA": -0.26, "RPBE": -0.28, "TASK": -0.32, "the_methods_agree_in_sign": "yes", "PBEsol_on_a_finer_k-mesh": -0.29}, "r²SCAN+rVV10_effective_screening_length_A": -0.023}}, "polarised_upwards": {"outcome": "It stays polar, with 104% of the bulk's polarisation across its middle.", "between_the_outermost_cation_planes_A": 22.77, "barriers_at_the_bottom_and_top_eV": {"HSE06's edges on r²SCAN+rVV10's line-up": {"for_electrons": [2.02, 2.32], "for_holes": [3.52, 3.23]}, "r²SCAN+rVV10": {"for_electrons": [1.61, 1.91], "for_holes": [2.79, 2.5]}, "PBEsol": {"for_electrons": [1.35, 1.62], "for_holes": [2.48, 2.22]}, "LDA": {"for_electrons": [1.31, 1.57], "for_holes": [2.49, 2.23]}, "RPBE": {"for_electrons": [1.41, 1.69], "for_holes": [2.53, 2.25]}, "TASK": {"for_electrons": [1.92, 2.25], "for_holes": [3.19, 2.87]}, "PBEsol_on_a_finer_k-mesh": {"for_electrons": [1.34, 1.63], "for_holes": [2.5, 2.2]}}, "upward_field_in_the_film_MV_per_cm": {"r²SCAN+rVV10": 1.3, "PBEsol": 1.2, "LDA": 1.1, "RPBE": 1.2, "TASK": 1.4}, "r²SCAN+rVV10_in_the_middle": {"upward_polarisation_of_its_structure_at_no_field_uC_per_cm2": 56.6, "upward_displacement_field_uC_per_cm2": 57.3, "strain_across_the_film_percent": -0.2}, "r²SCAN+rVV10_cation_planes_from_the_bottom": {"height_A": [0.0, 2.52, 5.06, 7.6, 10.14, 12.68, 15.22, 17.75, 20.27, 22.77], "cations'_offset_above_their_layer's_anions_A": [null, 0.28, 0.3, 0.3, 0.3, 0.3, 0.31, 0.31, 0.31, null], "that_offset_in_the_bulk_A": [0.29, 0.29, 0.29, 0.29, 0.29, 0.29, 0.29, 0.29, 0.29, 0.29], "states_at_the_Fermi_level_per_eV_and_cation": [0.088, 0.0054, 0.00025, 1.7e-05, 1.4e-06, 3.2e-06, 4.6e-05, 0.00056, 0.0078, 0.19], "cations'_mean_Bader_charge_e": [2.46, 2.68, 2.68, 2.68, 2.68, 2.68, 2.68, 2.68, 2.67, 2.29]}, "r²SCAN+rVV10_interfaces": {"bottom": {"outermost_cations_to_the_electrode's_first_plane_A": 2.8, "that_plane's_buckling_A": 0.24, "outermost_non-metals'_heights_beyond_those_cations_A": {"O": [1.19, 1.21, 1.24, 1.26, 1.38, 1.41]}, "contacts_from_the_film_to_the_electrode": [{"pair": "O–W", "per_nm2": 17.5, "shortest_and_mean_A": [2.04, 2.16]}, {"pair": "Zr–W", "per_nm2": 28.8, "shortest_and_mean_A": [2.98, 3.46]}], "Bader_charge_of_the_electrode's_nearer_half_e_per_nm2": 3.12, "outermost_non-metals'_mean_Bader_charges_e": {"O": -1.26}, "search": "PET-MAD relaxed 192 structures, and DFT tried 4. In J/m² over the chosen one they had 0.00, 0.00, 0.13, 0.08 in r²SCAN+rVV10, roughly, and 0.00, 0.00, 0.08, 0.11 on PET-MAD."}, "top": {"outermost_cations_to_the_electrode's_first_plane_A": 2.56, "that_plane's_buckling_A": 0.33, "outermost_non-metals'_heights_beyond_those_cations_A": {"O": [0.32, 0.36, 0.43, 0.49, 0.54, 0.94]}, "contacts_from_the_film_to_the_electrode": [{"pair": "O–W", "per_nm2": 8.8, "shortest_and_mean_A": [2.01, 2.08]}, {"pair": "Zr–W", "per_nm2": 28.8, "shortest_and_mean_A": [2.84, 3.26]}], "Bader_charge_of_the_electrode's_nearer_half_e_per_nm2": 0.02, "outermost_non-metals'_mean_Bader_charges_e": {"O": -1.26}, "search": "PET-MAD relaxed 192 structures, and DFT tried 4. In J/m² over the chosen one they had 0.00, 0.00, 0.11, 0.10 in r²SCAN+rVV10, roughly, and 0.00, 0.08, 0.10, 0.11 on PET-MAD."}}, "r²SCAN+rVV10_structure": {"formula": "O120Zr60W55", "cell_A": [[5.269, 0.0, 0.0], [0.0, 15.177, 0.0], [1.779, -2.548, 36.888]], "only_these_atoms_are_printed": "those from 0.7 Å inside the outermost cations' planes to 3.7 Å outside", "atoms_x_y_z_A": "W 3.22 8.28 -2.94; W 0.43 9.81 -2.89; W 3.69 5.71 -2.84; W 4.44 0.19 -2.84; W 1.35 4.40 -2.80; W 2.10 13.98 -2.78; W 1.51 1.53 -2.77; W 0.77 7.02 -2.76; W 2.86 11.01 -2.72; W 4.08 2.77 -2.72; W 5.13 12.35 -2.70; O 0.64 3.09 -1.41; O 3.23 4.20 -1.38; O 3.54 14.32 -1.26; O 0.59 8.55 -1.24; O 3.17 9.42 -1.21; O 0.81 13.44 -1.19; Zr 2.35 7.75 -0.04; Zr 5.00 5.05 -0.03; Zr 2.41 2.57 0.00; Zr 2.47 12.72 0.00; Zr 4.98 10.08 0.02; Zr 5.11 15.07 0.05; O 3.34 6.06 0.67; Zr 5.22 2.48 22.74; Zr 2.71 5.14 22.74; Zr 2.65 15.10 22.75; Zr 0.11 7.71 22.78; Zr 0.05 12.81 22.79; Zr 2.77 9.89 22.84; O 2.07 7.06 23.10; O 4.71 5.80 23.13; O 0.67 0.60 23.20; O 3.26 1.81 23.26; O 4.07 11.33 23.32; O 1.42 11.38 23.71; W 2.08 7.29 25.18; W 4.85 5.76 25.18; W 0.64 0.31 25.20; W 3.13 1.75 25.27; W 4.01 11.39 25.36; W 1.27 12.77 25.36; W 1.47 9.99 25.37; W 4.40 8.63 25.38; W 3.58 14.14 25.39; W 2.54 4.46 25.49; W 0.19 3.11 25.51"}}, "run_times": ["r²SCAN+rVV10 relaxation of the film's bulk crystal in VASP (12 atoms): 608 s on 32 vCPUs (AMD EPYC).", "r²SCAN+rVV10, PBEsol, LDA, RPBE, TASK band edges of the film's bulk crystal in VASP (12 atoms): 92 s on 32 vCPUs (AMD EPYC).", "HSE06 band edges of the film's bulk crystal in VASP (12 atoms): 2,387 s on 32 vCPUs (AMD EPYC).", "r²SCAN+rVV10 Berry phases and PBEsol optical permittivity of the film's bulk crystal in VASP (12 atoms): 736 s on 32 vCPUs (AMD EPYC).", "r²SCAN+rVV10 relaxation of an electrode's bulk crystal in VASP (2 atoms): 181 s on 16 vCPUs (AMD EPYC).", "search for an interface's structure with the learned potential PET-MAD, 2 runs (127 atoms): 561 to 892 s each on 32 vCPUs (AMD EPYC, Intel Xeon).", "first relaxation of a capacitor with the learned potential PET-MAD, 8 runs (163 to 235 atoms): 16 to 25 s each on 8 vCPUs (AMD EPYC, Intel Xeon).", "r²SCAN+rVV10 relaxation of a capacitor in VASP, with steps from PET-MAD, 8 runs (163 to 235 atoms): 1,893 to 5,903 s each on 32 vCPUs (AMD EPYC, Intel Xeon).", "r²SCAN+rVV10 single point of a capacitor in VASP, with Bader charges by critic2 (235 atoms): 2,557 s on 32 vCPUs (AMD EPYC).", "PBEsol, LDA, RPBE single points of a capacitor in VASP (235 atoms): 2,543 s on 32 vCPUs (AMD EPYC).", "PBEsol single point of a capacitor in VASP (235 atoms): 1,911 s on 32 vCPUs (AMD EPYC).", "r²SCAN+rVV10 single point of a capacitor with spin in VASP (235 atoms): 5,924 s on 32 vCPUs (AMD EPYC).", "TASK single point of a capacitor in VASP (235 atoms): 3,680 s on 32 vCPUs (AMD EPYC).", "r²SCAN+rVV10 band edges and Berry phase of a crystal that repeats the film's middle in VASP (12 atoms): 76 s on 32 vCPUs (AMD EPYC)."]}